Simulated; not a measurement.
{"formula": "Sc2Ga2Al3", "space_group": "C2/m", "property": "electric field gradients and quadrupole couplings", "method": {"name": "r²SCAN", "program": "dft", "known_error": "In our tests on 74 crystals, 83 quadrupole couplings of various elements lay typically 10% from the measured ones, and within 25% four times in five, though small ones can be far off."}, "notes": ["The gradients are for atoms at rest. Vzz is the tensor's principal value of largest size. A coupling is the size of eQVzz/h, for the isotope's tabulated quadrupole moment Q (Stone, IAEA, INDC(NDS)-0833, 2021). A site's number counts its element's sites in the structure's order."], "caution": "Some of these results are doubtful; see the notes after them.", "structure": {"cell": {"a": 9.85, "b": 4.015, "c": 6.371, "beta": 98.23}, "sites": [["Sc", "4i", 0.3851, 0, 0.6765], ["Ga", "4i", 0.0988, 0, 0.6384], ["Al", "2a", 0, 0, 0], ["Al", "4i", 0.3029, 0, 0.137]], "relaxed_in": "r²SCAN", "starting_structure": "a calculated one from the Alexandria database"}, "values": {"sites": {"Sc": {"Vzz_1e21_V_per_m2": -2.09, "asymmetry": 0.36, "isotope": "45Sc", "quadrupole_coupling_size_MHz": 11.1, "highest_NQR_line_MHz": 2.35}, "Ga": {"Vzz_1e21_V_per_m2": 3.91, "asymmetry": 0.13, "isotope": "69Ga", "quadrupole_coupling_size_MHz": 16.2, "highest_NQR_line_MHz": 8.11}, "Al1": {"Vzz_1e21_V_per_m2": -2.56, "asymmetry": 0.66, "Vzz_axis": "at 33° to its shortest bond (to Ga)", "isotope": "27Al", "quadrupole_coupling_size_MHz": 9.08, "highest_NQR_line_MHz": 2.54}, "Al2": {"Vzz_1e21_V_per_m2": 0.36, "asymmetry": 0.46, "Vzz_axis": "at 52° to its shortest bond (to Ga)", "isotope": "27Al", "quadrupole_coupling_size_MHz": 1.28, "highest_NQR_line_MHz": 0.37}}}, "ground_state": {"method": "r²SCAN", "program": "dft", "energy_above_hull_meV_per_atom": 52, "magnetic_order": "none"}, "notes_on_the_results": {"notes": ["By Löwdin's projections, Al1's p orbital along the axis of Vzz holds 0.80 electrons, and the two across it 0.68 each on average; Al2's p orbital along the axis of Vzz holds 0.72 electrons, and the two across it 0.75 each on average. These counts move charge from anions to cations, so they compare only between sites with like neighbours, and to about 0.03 electron. In our tests an imbalance of under 0.2 electron followed the gradient poorly.", "At Sc and Ga, a coarser mesh of k-points may change the gradient by up to a quarter, or by 0.04 × 10²¹ V/m² where it is small."]}, "run_times": {"this_property": ["r²SCAN single point with electric field gradients, 2 runs (7 atoms): 13 s (1,600 k-points) and 19 s (3,600 k-points) on 16 vCPUs (AMD EPYC).", "r²SCAN single point (7 atoms, 768 k-points): 8 s on 16 vCPUs (AMD EPYC).", "Together these used 11 vCPU-minutes."]}}